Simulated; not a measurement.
{"formula": "Ca4MgSi2N6", "space_group": "Fddd", "property": "point defect", "of": {"defect": "Al on Si's site"}, "method": {"name": "HSE06 supercell at one k-point, with the atoms held where r²SCAN left them after a search in PBEsol, and corrected for its size", "program": "VASP 6.6.1, with our DFT code for the band gap and the permittivities, and pydefect 0.10.1 for the correction", "known_error": "Only two deep acceptors' levels were checked, which were 0.06 and 0.13 eV deeper than measured; it binds localised holes less deeply than our study in r²SCAN, by up to 2 eV in the widest gaps."}, "notes": ["Charges from +1 to −1 were calculated, in a supercell of 78 atoms whose images lie 9.6 Å apart. There, at one mean-value k-point, away from Γ, VASP relaxed eight defect structures with PBEsol, and then, with r²SCAN, the best at each charge that the defect held. A relaxation stops, often at its first step in the second functional, once it is predicted to gain under 4 meV more in the first or 8 meV in the second, and that gain is counted. One that runs out of steps may have up to 50 meV left. The size correction (after Kumagai and Oba) uses a static permittivity of 13 to 35 by axis.", "Only the nearest neighbours are listed, so longer bonds may be left out.", "The remaining notes are on the crystal's structure and ground state.", "The gap in r²SCAN is typically 20 to 30% too narrow, by our tests."], "caution": "Some of these results are doubtful; see the notes after them.", "structure": {"origin_choice": 2, "cell": {"a": 7.559, "b": 9.624, "c": 19.273}, "sites": [["Ca", "16g", 0.125, 0.125, 0.2876], ["Ca", "16g", 0.125, 0.125, 0.4729], ["Mg", "8a", 0.125, 0.125, 0.125], ["Si", "16e", 0.4682, 0.125, 0.125], ["N", "16f", 0.125, 0.4852, 0.125], ["N", "32h", 0.0884, 0.371, 0.4481]], "relaxed_in": "r²SCAN", "starting_structure": "a guess, made by putting other elements into another crystal's structure, and relaxing or resizing it with learned potentials"}, "values": {"host_band_gap_eV": 3.65, "stable_charges": [0, -1], "further_charges_may_be_stable": true, "transition_levels": [{"charges": "0/-1", "above_valence_band_eV": 0.35, "below_conduction_band_eV": 3.3}]}, "ground_state": {"method": "r²SCAN", "program": "our DFT code", "energy_above_hull_meV_per_atom": 0, "magnetic_order": "none"}, "notes_on_the_results": {"notes": ["VASP then ran HSE06 on two of the defect's structures and on the perfect cell, with the atoms held. Those are the states that were stable in r²SCAN or might become so, and the hybrid hasn't tested any other charge. The valence-band top is the perfect cell's highest level, moved by r²SCAN's step from its k-point to the true top, and the gap of 3.6 eV is HSE06's by our DFT code.", "As the Fermi level rises through the gap, the defect's charge goes from 0 to −1. (0/−1) lies 0.35 eV above the valence-band top and 3.30 eV below the conduction-band bottom. No positive state was found to be stable in the gap (but no starting structure put a second hole into the first one's distortion).", "Counting from the valence-band top, the study from r²SCAN's energies, in the same gap, has (0/−1) at 0.56 eV. That study's energy at a charge of 0 isn't plain r²SCAN's, whose self-interaction tends to spread a carrier. The trapped hole's energy is taken from its orbital, as calculated in the same structure without that carrier.", "At a charge of −1, it has 4 N at 1.82 to 1.92 Å, where Si had 4 N at 1.72 to 1.79 Å. At a charge of 0, with one unpaired electron and 43% of the atoms' spin on one N, it has 4 N at 1.81 to 1.92 Å, where Si had 4 N at 1.72 to 1.79 Å.", "With self-interaction taken out, the study in r²SCAN traps a hole 0.56 eV from the valence-band top, at a charge of 0. Methods can differ by half an eV or more on such a carrier, even on one structure.", "HSE06 often makes so wide a gap too narrow, by a few tenths of an eV or, in the widest, by over 2 eV, so levels may lie further from one edge or both than is given, and one just inside the true gap may be missed."]}, "run_times": {"this_property": ["Our DFT code, r²SCAN single point (26 atoms, 32 k-points): 11 s on 4 vCPUs (AMD EPYC).", "Our DFT code, HSE06 single point with band energies (26 atoms, 3×3×3 k-mesh, bands at 4 k-points): 97 s on 16 vCPUs (AMD EPYC).", "Our DFT code, r²SCAN single point with band energies (26 atoms, 63 k-points, bands at 4 k-points): 18 s on 4 vCPUs (AMD EPYC).", "Our DFT code, r²SCAN DFPT Γ-point phonons, permittivity and Born charges with their ground state (26 atoms, 32 k-points, further k-points of its own for the field's response): 43 s on 16 vCPUs (AMD EPYC).", "pydefect, finite-size charge corrections, 12 runs: 2 to 6 s each on 4 vCPUs (AMD EPYC), summing to 40 s.", "Its runs, timed or not, include those on the perfect crystal, and the semilocal search for the defect's structures."]}}